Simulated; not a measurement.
{"formula": "PuPd2Si2", "space_group": "I4/mmm", "property": "surface energy and work function", "of": {"face": "(0 0 1)", "terminations": ["Pu, with Si at 1.17 Å beneath it as cut", "Si, with 2 Pd at 1.35 Å beneath it as cut"]}, "method": {"name": "r²SCAN on a slab", "program": "dft", "known_error": "In our r²SCAN tests on four faces of Fe and Ni, work functions were 0.25 to 1.0 eV too low, and Fe's mean surface energy matched measurement; other magnets' are untested."}, "notes": ["The slab was started in the crystal's magnetic order, and no other was tried at the face.", "Its f electrons can settle in other orbitals than the crystal's, which isn't checked directly. In our tests that moved a metal's surface energy by about 0.1 J/m², and made an oxide's far too high.", "The surface stress is rough: in our test on one face of a metal, it went from 0.8 to 1.9 N/m with the mesh and the thickness.", "The moments are sizes, for each element's outermost atoms, however deep those lie. Each is within a sphere whose radius is about 0.4 of its atom's shortest bond, so a change in that bond at the face changes the value by that alone.", "The cut breaks 23.4 Pu–Pd (3.23 to 3.29 Å), 23.4 Pu–Si (3.15 Å) and 5.8 Si–Si (2.33 Å) bonds per nm², for the two new faces together.", "The slab's two sides differ, so its energy and stress are their means, and any pair of numbers is in the order of the terminations.", "The slab is bare and stoichiometric. A learned potential (PET-OMat) chose its cut and starting positions, from which r²SCAN relaxed it, with its middle held. A reconstruction may have been missed, and no other thickness was tried.", "The values leave out spin–orbit coupling.", "The remaining notes are on the crystal's structure and ground state.", "A partly filled 5f shell has several states in r²SCAN, and a calculation can end in one that is up to 0.1 eV per atom above the lowest, with another gap and another ranking of the magnetic orders. In our tests, r²SCAN's volumes for metals with moments on plutonium ran from 6% too small to 10% too large.", "The ground state's moments on plutonium are the spins alone, without the orbital moments that spin–orbit coupling brings. The real moments on plutonium, and their order, may be quite different, and in many such metals they vanish.", "DFT can miss strong correlation in the 5f bands of plutonium, so the real states at the Fermi level may be quite different.", "r²SCAN can give a metal moments that are too large, or that the real one lacks, and can choose the wrong order."], "caution": "Some of these results are doubtful; see the notes after them.", "structure": {"cell": {"a": 4.138, "c": 10.077}, "sites": [["Pu", "2a", 0, 0, 0], ["Pd", "4d", 0, 0.5, 0.25], ["Si", "4e", 0, 0, 0.3843]], "relaxed_in": "r²SCAN", "starting_structure": "a calculated one from the Materials Project", "slab": {"atoms": 30, "thickness_A": 15.1, "surface_cell": {"a": 4.12, "b": 8.3, "gamma": 90.0}}}, "values": {"mean_surface_energy_J_per_m2": 1.73, "work_function_eV": [2.47, 4.6], "mean_tensile_surface_stress_averaged_over_directions_N_per_m": 0.1, "outer_atoms_move_out_from_slab_middle_A": [{"Pu": -0.15}, {"Si": -0.21}], "moment_within_spheres_of_topmost_atoms_μB": [{"Pu": 5.2}, {"Pu": 4.92}], "their_moment_within_spheres_in_the_crystal_μB": [{"Pu": 4.9}, {"Pu": 4.9}]}, "ground_state": {"method": "r²SCAN", "program": "dft", "energy_above_hull_meV_per_atom": 0, "magnetic_order": "antiferromagnetic"}, "notes_on_the_results": {"notes": ["The final run, on a finer mesh than the relaxation's, leaves forces of up to 0.10 eV/Å, so the moves are rough.", "Another cut of this face, which the learned potential puts about as low or lower, wasn't calculated to the end or failed a check.", "The remaining notes are on the crystal's structure and ground state.", "In its magnetic order, a distortion strains the crystal by up to 0.3% and shifts atoms by up to 0.03 Å, which is averaged out in the structure that is given.", "Spin–orbit coupling takes the ground state's density of states at the Fermi level from 0.85 to 0.67 per eV per atom. So large a change may come from a sharp peak, and is then unreliable."]}, "run_times": {"this_property": ["The learned potential PET-OMat, first guess at the structure, which DFT may not use (10 atoms): 10 s on 4 vCPUs (AMD EPYC).", "The learned potential PET-OMat, screening and relaxations of candidate slabs, 4 runs (at most 96 atoms): from 36 s (1 face) to 1.9 min (12 faces) on 16 vCPUs, summing to 4.2 min.", "r²SCAN relaxation in a fixed cell, with its SCF unconverged, 6 runs (spin-polarised, cell with vacuum): from 9.3 min (20 atoms, 45 k-points) to 2.3 h (60 atoms, 25 k-points) on 16 vCPUs (AMD EPYC), summing to 6.7 h.", "r²SCAN relaxation in a fixed cell, with its SCF unconverged (60 atoms, 27 k-points, spin-polarised, cell with vacuum): 55 min on 32 vCPUs (Intel Xeon).", "r²SCAN relaxation in a fixed cell, 2 runs (spin-polarised, cell with vacuum): 40 min (20 atoms, 45 k-points, 5 steps) and 2.0 h (40 atoms, 35 k-points, 4 steps) on 32 vCPUs.", "r²SCAN relaxation in a fixed cell, 2 runs (spin-polarised, cell with vacuum, 4 steps): 15 min (20 atoms, 81 k-points) and 31 min (30 atoms, 45 k-points) on 16 vCPUs (AMD EPYC).", "r²SCAN single point, with its SCF unconverged, 4 runs (spin-polarised, cell with vacuum): from 15 min (20 atoms, 196 k-points) to 40 min (40 atoms, 70 k-points) on 16 vCPUs, summing to 98 min.", "r²SCAN single point, 5 runs (spin-polarised): from 9.8 min (10 atoms, 1,764 k-points) to 73 min (30 atoms, 98 k-points, cell with vacuum) on 32 vCPUs, summing to 2.7 h.", "r²SCAN single point, 3 runs (spin-polarised): from 3.7 min (10 atoms, 1,274 k-points) to 11 min (20 atoms, 630 k-points) on 16 vCPUs (AMD EPYC), summing to 23 min.", "r²SCAN relaxation in a fixed cell, out of memory (60 atoms, 25 k-points, spin-polarised, cell with vacuum): 6 s on 32 vCPUs (AMD EPYC).", "Together these used 353 vCPU-hours.", "These runs were for 6 cuts of its faces together."]}}